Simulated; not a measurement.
{"formula": "CuP2Se", "space_group": "Pbca", "property": "point defect", "of": {"defect": "Br on Se's site"}, "method": {"name": "r²SCAN+rVV10 supercell at one k-point, searched from several starting structures in PBEsol, corrected for its size, and set against HSE06's band edges", "program": "VASP 6.6.1, with our DFT code for the band edges and the permittivity, and pydefect 0.10.1 for the correction"}, "notes": ["Charges from +1 to −1 were calculated, in a supercell of 128 atoms whose images lie 12.9 Å apart. There, at one mean-value k-point, away from Γ, VASP relaxed eleven defect structures with PBEsol, and then, with r²SCAN+rVV10, the best at each charge that the defect held. A relaxation stops, often at its first step in the second functional, once it is predicted to gain under 4 meV more in the first or 8 meV in the second, and that gain is counted. One that runs out of steps may have up to 50 meV left. The size correction (after Kumagai and Oba) uses a static permittivity of 10.3 to 14.8 by axis.", "Br₂ is taken as no richer than at 1000 K and 1 bar, and all else is at 0 K.", "Only the nearest neighbours are listed, so longer bonds may be left out.", "The remaining notes are on the crystal's structure and ground state.", "r²SCAN+rVV10 puts Cu's and Ag's filled d levels too high, so such a compound's gap is typically 0.6 to 1.1 eV too narrow, and can close."], "caution": "Some of these results are doubtful; see the notes after them.", "values": {"host_band_gap_eV": 1.46, "stable_charges": [0, -1], "further_charges_may_be_stable": true, "transition_levels": [{"charges": "0/-1", "above_valence_band_eV": null, "below_conduction_band_eV": null}], "formation_energy_with_fermi_level_at_valence_band_top_eV": {"0": null, "-1": 2.07}, "formation_energy_with_fermi_level_in_mid_gap_eV": 1.34, "growth_for_these_energies": {"favours_the_defect": "most", "chemical_potentials_from_elements_at_0_K_eV": {"Br": -1.08, "Se": -0.18}, "in_equilibrium_with": ["Br₂ gas at 1000 K and 1 bar", "solid CuP₂ from the Materials Project"]}, "unpaired_electrons": {"0": 1, "-1": 0}}, "structure": {"cell": {"a": 5.596, "b": 6.492, "c": 16.638}, "sites": [["Cu", "8c", 0.1613, 0.0742, 0.1205], ["P", "8c", 0.1975, 0.7161, 0.4072], ["P", "8c", 0.1959, 0.52, 0.996], ["Se", "8c", 0.0095, 0.7447, 0.6807]], "relaxed_in": "r²SCAN+rVV10", "starting_structure": "a calculated one from the Materials Cloud three-dimensional crystals database, as copied in the data set Massive Atomic Diversity"}, "ground_state": {"method": "r²SCAN+rVV10", "program": "our DFT code", "energy_above_hull_meV_per_atom": 0, "magnetic_order": "none"}, "notes_on_the_results": {"notes": ["Aligned by the mean electrostatic potential, HSE06's valence-band top lies 0.44 eV below r²SCAN+rVV10's, and its conduction-band bottom 0.15 eV above r²SCAN+rVV10's, whose gap is 0.87 eV with the supercell's settings. Unless it is said below, a deep level stays put while those edges move, so its depth changes by that edge's shift.", "At a charge of 0 the hole has a wide orbital made of the band's own states, so that hole's energy is counted from the valence-band top, and moves with it from r²SCAN to HSE06. It isn't clear whether one of its orbitals shifts with a band edge from r²SCAN to HSE06, which leaves its donor level (between 1.11 and 1.46 eV below the conduction-band bottom) and its acceptor level (between 0.39 and 0.83 eV above the valence-band top) unsettled.", "At a charge of 0, with one unpaired electron and 49% of the atoms' spin on one P and one Br, it has 2 Cu at 2.40 to 2.49 Å, where Se had 1 P at 2.29 Å and 2 Cu at 2.40 to 2.45 Å (of which 1 P is now 2.94 Å away), and lies 0.4 Å off the site. At a charge of −1, it has 2 Cu at 2.40 to 2.46 Å, where Se had 1 P at 2.29 Å and 2 Cu at 2.40 to 2.45 Å (of which 1 P is now 3.15 Å away), and lies 0.6 Å off the site.", "At a charge of 0 the defect can capture an electron from the conduction-band bottom, which frees 1.07 eV. Its luminescence isn't settled, since its level (0/−1) turns on whether one of its orbitals moves with a band edge, which is in doubt, so these numbers are only for information. The atoms then move, by 7.4 amu^½ Å in mass-weighted distance, and give 0.11 eV to phonons, so the emission peaks at 0.97 eV. By the forces that set off that motion, the phonons' mean energy is 33 meV, and so the Huang–Rhys factor is 3.2. That makes the band 0.14 eV wide at half its height in the cold, and 0.19 eV at 300 K. The two states' parabolas cross 2.2 eV up, which is the classical barrier to capture without light. Any error in HSE06's gap passes into these energies.", "At a charge of −1 at least one starting structure didn't settle, or rearranged the whole cell, and is left out.", "The charge +1 would be stable if its energy weren't taken to move with the valence-band top from r²SCAN to HSE06. In our runs HSE06 gave about two thirds of such defects a positive charge, so any level near that band may be wrong, and +1 may be stable.", "These numbers aren't settled, and are only for information. With the Fermi level at the valence-band top, the formation energy came out at 1.78 eV at a charge of +1 and 1.68 eV at 0. Counted from the valence-band top, the runs put the level (0/−1) at 0.39 eV."], "on_the_method": {"known_error": "Twenty donors' levels were 0.15 eV from measured ones on average, but the seven deeper than 0.1 eV were 0.4 off and the worst 1.4; formation energies were 0.5 eV off for Schottky and Frenkel pairs, nearly all in halides, and a like calculation of neutral oxygen vacancies was 0.8 eV off."}}, "run_times": {"this_property": ["Our DFT code, r²SCAN single point (32 atoms, 18 k-points): 38 s on 4 vCPUs (Intel Xeon).", "Our DFT code, r²SCAN single point (32 atoms, 72 k-points): 14 s on 16 vCPUs (AMD EPYC).", "Our DFT code, r²SCAN single point with band energies, 3 runs (32 atoms, 40 k-points): from 19 s (bands at 23 k-points) to 37 s (bands at 79 k-points) on 16 vCPUs (AMD EPYC), summing to 80 s.", "Our DFT code, HSE06 single point with band energies (32 atoms, 30 k-points, bands at 4 k-points): 69 min on 32 vCPUs (AMD EPYC).", "Our DFT code, r²SCAN single point with band energies (32 atoms, 36 k-points, bands at 4 k-points): 17 s on 16 vCPUs (AMD EPYC).", "Our DFT code, r²SCAN DFPT Γ-point phonons, permittivity and Born charges with their ground state (32 atoms, 40 k-points, further k-points of its own for the field's response): 4.0 min on 16 vCPUs (AMD EPYC).", "pydefect, finite-size charge corrections, 12 runs: 2 to 3 s each on 4 vCPUs, summing to 32 s.", "Its runs, timed or not, include those on the perfect crystal, and any on an element, but not those behind its hull of competing phases."]}}